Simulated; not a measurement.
{"formula": "Zr3Si", "space_group": "P4_2/n", "property": "vacancy", "of": {"defect": "Zr vacancy", "site": ["Zr", "8g", 0.0338, 0.5707, 0.2403], "charge": 0}, "method": {"name": "r²SCAN supercell, relaxed in a fixed cell", "program": "dft", "known_error": "In 25 pure metals the vacancy's energy was 0.3 eV from the measured one on average and up to 1.1 eV off; no alloy or metallic compound was checked, and of magnetic compounds only two oxides, whose O vacancies were 0.3 and 0.9 eV too high."}, "notes": ["It is in a supercell of 64 atoms that repeats every 10.9 Å.", "An element's sites are numbered in the order in which the structure lists them."], "caution": "Some of these results are doubtful; see the notes after them.", "values": {"formation_energy_with_its_atom_put_in_its_element_eV": 2.92, "the_same_with_no_atom_moved_eV": 3.12, "element_as": "ω-Zr (space group P6/mmm, lower in r²SCAN than its usual form)", "change_of_net_moment_muB": null}, "structure": {"origin_choice": 2, "cell": {"a": 11.025, "c": 5.444}, "sites": [["Zr", "8g", 0.0338, 0.5707, 0.2403], ["Zr", "8g", 0.1121, 0.2223, 0.0275], ["Zr", "8g", 0.1417, 0.6678, 0.7178], ["Si", "8g", 0.0448, 0.2077, 0.5374]], "relaxed_in": "r²SCAN", "starting_structure": "a calculated one from the Materials Project"}, "ground_state": {"method": "r²SCAN", "program": "dft", "energy_above_hull_meV_per_atom": 24, "magnetic_order": "none"}, "notes_on_the_results": {"notes": ["Of the sites that DFT relaxed, the cheapest is Zr1.", "Relaxing moves the nearest atoms: 3 Si by 0.03 Å outwards on average; 7 Zr by between 0.12 Å inwards and 0.06 Å outwards.", "A learned potential (PET-OMat) gave DFT its first guesses, and found no other low minimum by pushing the atoms around this vacancy. Also relaxed: Zr2, 0.31 eV higher (its largest move is Zr's 0.20 Å); Zr3, 0.43 eV higher (its largest move is Zr's 0.19 Å). That comparison is only on the relaxation's coarser k-points.", "It came out with a moment of 1.4 μB, which isn't settled, since r²SCAN gives false moments to some non-magnetic metals.", "The crystal lies above a mixture that has elemental Zr, so Zr's chemical potential in it may be above the element's, which would raise the energy by as much."]}, "run_times": {"this_property": ["The learned potential PET-OMat, relaxations of a supercell with a vacancy (63 atoms, 3 defect positions): 38 s on 16 vCPUs (AMD EPYC).", "r²SCAN relaxation in a fixed cell, 3 runs (63 atoms, 3×3×3 k-mesh, 5 steps): 2.2 to 3.7 min each on 16 vCPUs (AMD EPYC), summing to 8.2 min.", "r²SCAN single point, 8 runs: from 17 s (32 atoms, 54 k-points) to 12 min (63 atoms, 3×3×3 k-mesh, spin-polarised) on 16 vCPUs (AMD EPYC), summing to 54 min.", "r²SCAN relaxation in a fixed cell, 3 runs (3×3×3 k-mesh): from 1.7 min (64 atoms, 5 steps) to 11 min (63 atoms, spin-polarised, 4 steps) on 16 vCPUs (AMD EPYC), summing to 22 min.", "r²SCAN single point, 6 runs (63 atoms): from 72 s (3×3×3 k-mesh) to 18 min (108 k-points, spin-polarised) on 16 vCPUs (AMD EPYC), summing to 56 min.", "Together these used 37 vCPU-hours.", "Its runs, timed or not, include those on the perfect crystal, but not any shared ones behind its element's energy."]}}